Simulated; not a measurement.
{"formula": "BaPtIn2", "space_group": "Cmcm", "property": "orbital make-up of the electronic states", "method": {"name": "r²SCAN, with Löwdin's projections of the states", "program": "our DFT code", "known_error": "In our tests on 61 crystals, our DFT code and VASP agreed within 0.05 eV on a centre and 1 point on a share nine times in ten, but another choice of orbitals often changes a share by 10 to 60% of itself, and typically moves a centre by 0.1 eV, or by 0.3 for an early metal's d and 0.7 for a metal's p."}, "notes": ["Our DFT code projects the states on free atoms' orbitals, made orthogonal by Löwdin's method, and our own script averages over energy, so counts and shares are approximate.", "A shell's centre is the mean energy of the middle 80% of its filled states, over all its element's atoms, and its marks are the means around their 10% and 90% points. Its count includes its share of the bonds, so a formally empty shell has one too.", "Energies are from the Fermi level, and states are counted down to −12 eV, or −17 for Ba 5p, In 5s and In 5p. A shell may have gaps between its marks, so its centre is a mean and needn't be a level. Weight in a distant band can pull a mark far out, and the centre too.", "Densities of states are of both spins, and are converged to about 5%, except beside narrow peaks and in dips. Those at the Fermi level are averaged over about 0.1 eV, so beside a steep edge they take in its tail.", "The rest of the states lies in shells that aren't named, such as most elements' outer s, or in no orbital, as between the atoms. Most metals' empty p shells aren't projected on, so their neighbours' counts and shares take in part of that weight.", "The empty d shell of Ba is projected on for the shares, and not for the counts.", "The d shell of Ba is wide enough to take in part of the neighbours' states, so its weight at the Fermi level can be too high.", "These states are calculated without spin–orbit coupling, which would split Ba 5p, In 5p and Pt 5d."], "values": {"filled_shells": {"Ba 5p": {"electrons_per_atom": 5.9, "centre_eV": -13.93, "lower_mark_eV": -14.2, "upper_mark_eV": -13.4}, "Pt 5d": {"electrons_per_atom": 9.1, "centre_eV": -3.2, "lower_mark_eV": -4.4, "upper_mark_eV": -2.0}, "In 5s": {"electrons_per_atom": 1.3, "centre_eV": -5.54, "lower_mark_eV": -8.1, "upper_mark_eV": -1.5}, "In 5p": {"electrons_per_atom": 2.3, "centre_eV": -2.76, "lower_mark_eV": -7.6, "upper_mark_eV": -0.4}}, "states_at_the_fermi_level_per_eV_per_atom": 0.41, "mean_states_per_eV_per_atom_in_ranges_from_the_fermi_level": {"−1.5 to 0 eV": 0.45, "−0.3 to 0 eV": 0.39, "0 to 0.3 eV": 0.52, "0 to 1.5 eV": 0.44}, "shares_at_the_fermi_level_percent": {"In 5p": 52, "Ba 5d": 22, "Pt 5d": 12, "In 5s": 6, "the rest": 8}, "states_at_the_fermi_level_per_eV_per_atom_of_its_element": {"Ba 5d": 0.36, "Pt 5d": 0.19, "In 5s": 0.052, "In 5p": 0.42}}, "structure": {"cell": {"a": 4.532, "b": 11.838, "c": 8.077}, "sites": [["Ba", "4c", 0, 0.0499, 0.25], ["Pt", "4c", 0, 0.7751, 0.25], ["In", "8f", 0, 0.3335, 0.057]], "relaxed_in": "r²SCAN", "starting_structure": "a calculated one from the Materials Project"}, "ground_state": {"method": "r²SCAN", "program": "our DFT code", "energy_above_hull_meV_per_atom": 0, "magnetic_order": "none"}, "notes_on_the_results": {"notes": ["Within 1.5 eV of the Fermi level the density of states, per eV and atom and averaged over about 0.1 eV, is highest (0.56) at +0.20 eV. Within 1.5 eV of the Fermi level it is lowest (0.34) at +1.00 eV."]}, "run_times": {"this_property": ["Our DFT code, r²SCAN single point with density of states, 2 runs (8 atoms, 405 k-points, 2,048-point k-mesh for the density of states): 41 to 52 s each on 16 vCPUs.", "Of these, the runs added for the analysis of the shells used 11 vCPU-minutes.", "Of these, the runs added for the analysis of the Fermi level used 14 vCPU-minutes."]}}